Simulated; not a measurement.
{"formula": "LaV2O6(IO3)", "space_group": "Pbcm", "property": "point defect", "of": {"defect": "La on V's site", "site": ["V", "4c", 0.4726, 0.25, 0]}, "method": {"name": "r²SCAN supercell at one k-point, searched from several starting structures in PBEsol, relaxed in VASP, given its energies by single points in our DFT code, corrected for its size, and set against HSE06's band edges", "program": "VASP 6.6.1 for the supercells' structures, with our DFT code for their energies, our DFT code for the band edges and the permittivity, and pydefect 0.10.1 for the correction", "known_error": "This sort of defect wasn't checked systematically, but donors' levels deeper than 0.1 eV were 0.4 eV from measured ones on average, and anion vacancies' 0.6 eV; formation energies were 0.5 eV off for Schottky and Frenkel pairs, nearly all in halides, and a like calculation of neutral oxygen vacancies was 0.8 eV off. All those tests but the oxygen vacancies' had VASP's energies for the supercells, and not our DFT code's. The cells weren't relaxed again in our DFT code, which would usually change the energies only slightly."}, "notes": ["Where La has a partly filled d or f shell, its levels are less sure, since r²SCAN misplaces such a shell.", "This La has no valence electron left to give once the defect's charge is −2, so at +2 the further holes are on the host's atoms. Only the nearest neighbours are listed, so longer bonds may be left out. In such a compound of V, HSE06's gap may be too wide as well as too narrow, and the levels' depths err with it. The edges' error also passes into the formation energies of charged states, and of those with a shallow or localised carrier.", "The remaining notes are on the crystal's structure and ground state.", "In our tests on thirteen oxides of pentavalent V, the gap in r²SCAN was from 13% narrower than the measured one to 30% wider, and more often wider."], "caution": "Some of these results are doubtful; see the notes after them.", "structure": {"cell": {"a": 7.105, "b": 14.63, "c": 7.285}, "sites": [["La", "4d", 0.1521, 0.0485, 0.25], ["V", "4c", 0.4726, 0.25, 0], ["V", "4d", 0.1789, 0.7711, 0.25], ["I", "4d", 0.2961, 0.4421, 0.25], ["O", "4c", 0.7442, 0.25, 0], ["O", "4d", 0.0095, 0.6951, 0.25], ["O", "4d", 0.0833, 0.8735, 0.25], ["O", "4d", 0.4619, 0.7768, 0.25], ["O", "4d", 0.4773, 0.9953, 0.25], ["O", "8e", 0.1761, 0.5082, 0.0718], ["O", "8e", 0.3404, 0.1591, 0.0416]], "relaxed_in": "r²SCAN", "starting_structure": "a measured one from the Crystallography Open Database"}, "values": {"host_band_gap_eV": 3.95, "stable_charges": null, "transition_levels": [{"charges": "+2/+1", "above_valence_band_eV": 1.01, "below_conduction_band_eV": 2.94}, {"charges": "+1/0", "above_valence_band_eV": null, "below_conduction_band_eV": null}, {"charges": "0/-2", "above_valence_band_eV": null, "below_conduction_band_eV": null}], "formation_energy_with_fermi_level_at_valence_band_top_eV": {"+2": null, "+1": 1.99, "0": null, "-1": 6.8, "-2": 8.44}, "formation_energy_with_fermi_level_in_mid_gap_eV": null, "growth_for_these_energies": {"chemical_potentials_from_elements_at_0_K_eV": {"La": -11.05, "V": -8.67}, "in_equilibrium_with": ["solid LaVO₄ from the Materials Project", "solid V₂O₅ from our own calculations"]}, "unpaired_electrons": {"+2": null, "+1": 1, "0": 0, "-2": 0}}, "ground_state": {"method": "r²SCAN", "program": "our DFT code", "energy_above_hull_meV_per_atom": 0, "magnetic_order": "none"}, "notes_on_the_results": {"notes": ["Charges from +2 to −2 were calculated, in a supercell of 104 atoms whose images lie 10.2 Å apart. There, at one mean-value k-point, away from Γ, VASP relaxed 18 defect structures with PBEsol, and then, with r²SCAN, the best at each charge that the defect held. A relaxation stops, often at its first step in the second functional, once it is predicted to gain under 4 meV more in the first or 8 meV in the second, and that gain is counted. One that runs out of steps may have up to 50 meV left. The size correction (after Kumagai and Oba) uses a static permittivity of 12 to 22 by axis. Of two sites it is on the one that is lowest at a charge of −2, by 0.35 eV in PBEsol. Its other charges were started only there, and on another site its levels may differ.", "Aligned by the mean electrostatic potential, HSE06's valence-band top lies 0.61 eV below r²SCAN's, and its conduction-band bottom 0.55 eV above r²SCAN's, whose gap is 2.80 eV with the supercell's settings. These values leave out spin–orbit coupling, which hardly changes the ground state's gap. Unless it is said below, a deep level stays put while those edges move, so its depth changes by that edge's shift.", "The formation energies and levels are from single points in our DFT code with r²SCAN, at the same k-point, on the structures that VASP relaxed: the perfect cell's and the defect's at charges of +2, +1, 0, −1 and −2. The elements' energies are our DFT code's too, as the chemical potentials are. The structures, the spins, the orbitals that decide which states count and the relaxation that follows a capture are VASP's. So are r²SCAN's own gap and band edges above.", "At a charge of −2, it has 5 O at 2.22 to 2.47 Å, where V had 5 O at 1.66 to 1.93 Å, and lies 0.3 Å off the site, and 2 O atoms have moved 0.8 Å away from the defect's site. At a charge of +1, with one unpaired electron and 90% of the atoms' spin on two O, it has 9 O at 2.43 to 2.70 Å, where V had 5 O at 1.66 to 1.93 Å, and lies 1.8 Å off the site, and one O atom has moved 1.5 Å off its site, and two O have formed a bond of 1.34 Å. At a charge of +2, it has 7 O at 2.31 to 2.72 Å, where V had 5 O at 1.66 to 1.93 Å, and lies 0.8 Å off the site, and 2 O atoms have moved 1.1 to 1.2 Å off their sites.", "At a charge of 0 it or the atoms near it can rearrange, but the best such structure that was found misses being stable by 0.47 eV where it comes nearest: it has 7 O at 2.25 to 2.72 Å, where V had 5 O at 1.66 to 1.93 Å, and lies 1.6 Å off the site, and one O atom has moved 1.7 Å off its site, and two O have formed a bond of 1.45 Å.", "By these energies the crystal can't form from I₂ and O₂ at 1000 K and 1 bar (−1.06 eV for I and −1.10 eV for O), so the growth that needs the least of those gases is taken, whether or not it is the best.", "The following capture's numbers are only for information, and aren't settled, since the energy of one of its two charges isn't. At a charge of 0 the defect can capture a hole from the valence-band top, which frees 2.62 eV. The atoms then move, and give 1.19 eV to phonons, so the emission peaks at 1.43 eV. Of that relaxation, 0.26 eV is the correction for the cell's size, mostly for the ions' polarisation beyond it. The motion and its forces are only those within the cell. By the forces that set off that motion, the phonons' mean energy is 63 meV, and so the Huang–Rhys factor is 19. That makes the band 0.65 eV wide at half its height in the cold, and 0.70 eV at 300 K. The two states' parabolas cross 0.43 eV up, which is the classical barrier to capture without light. Any error in HSE06's gap passes into these energies. This capture is at the level (+1/0), 2.62 eV above the valence-band top and 1.33 eV below the conduction-band bottom. That isn't among the levels above, since the state at a charge of 0 misses being stable by 0.47 eV where it comes nearest. In that state, it has 7 O at 2.25 to 2.72 Å, where V had 5 O at 1.66 to 1.93 Å, and lies 1.6 Å off the site, and one O atom has moved 1.7 Å off its site, and two O have formed a bond of 1.45 Å. Stiff modes rule the phonons' mean energy, and far softer ones may rule the atoms' motion, so that Huang–Rhys factor can't be trusted. In our tests in GaN, this method's emission peaks were 0.15 to 0.9 eV too low.", "The closed shell at a charge of 0 came out unstable beside a stable open one, from whose structure it wasn't started. So a lower form or spin of it may have been missed, and its energy and levels aren't settled. That charge may be the lowest in mid-gap, so the energy there isn't settled.", "These numbers aren't settled, and are only for information. With the Fermi level at the valence-band top, the formation energy came out at 4.61 eV at a charge of 0. Counted from the valence-band top, the runs put the level (+1/−2) at 2.15 eV.", "The supercell's shape and volume were held, and the strain around this La reaches its images, so the formation energies may be too high or too low.", "With two or more holes, this defect may have a lower structure than the search found, since two O atoms can then bond, and not every pair was tried. So the values that this is likeliest to change aren't given, and the others are for the structures that were found."]}, "run_times": {"this_property": ["Our DFT code, r²SCAN single point (52 atoms, 18 k-points): 28 s on 4 vCPUs (AMD EPYC).", "Our DFT code, HSE06 single point with band energies (52 atoms, 18 k-points, bands at 1 k-point): 7.7 min on 32 vCPUs (AMD EPYC).", "Our DFT code, r²SCAN single point with band energies (52 atoms, 24 k-points, bands at 4 k-points): 16 s on 16 vCPUs (AMD EPYC).", "Our DFT code, r²SCAN DFPT Γ-point phonons, permittivity and Born charges with their ground state (52 atoms, 24 k-points, further k-points of its own for the field's response): 6.4 min on 16 vCPUs (AMD EPYC).", "pydefect, finite-size charge corrections, 22 runs: 2 to 7 s each on 4 vCPUs, summing to 63 s.", "Our DFT code, r²SCAN single point, 6 runs (104 atoms, 1 k-point): from 61 s to 5.8 min (spin-polarised, charged cell) on 4 vCPUs (Intel Xeon), summing to 15 min.", "Its runs, timed or not, include those on the perfect crystal, and any on an element, but not those behind its hull of competing phases."]}}